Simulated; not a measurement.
{"formula": "LiYPb2", "space_group": "P4/mmm", "property": "optical response and colour of a metal", "method": {"name": "r²SCAN", "program": "dft", "known_error": "In our tests on 21 metals, its reflectance near 633 nm missed the measured one by 4 percentage points in the median, but by 19 to 28 in copper, TiN and AuAl₂, and in an earlier test by 38 in VN."}, "notes": ["The spectrum is that of independent particles, without local fields or spin–orbit coupling. The free electrons' damping isn't calculated, but taken as 0.1 eV. The transitions between bands are smeared by 0.1 eV, and their lifetimes, which would smooth peaks and dips, are left out.", "A reflectance is a flat surface's at normal incidence, and the colour is that of its mirror reflection in daylight. They and ε are means over polarisations. The film is free-standing and has that mean ε, and the sunlight is AM1.5G. The sphere is far smaller than the wavelength, and a value for a range is a mean over photon energy.", "The lowest plasmon is taken as the first energy at which ε₁ rises through zero with an ε₂ under 2, or under 5 if that zero is sharp. The strongest peak of energy loss can lie far higher. Over 8 eV ε₁ often grazes zero, so the plasmon can be many eV wide, and another zero could have counted. Its energy hasn't been tested against measurement."], "values": {"unscreened_plasma_energy_of_free_electrons_eV": 5.34, "least_unscreened_plasma_energy_over_polarisations_eV": 4.57, "polarisation_of_plasmon_and_onset": "across c", "lowest_plasmon_eV": 12.73, "interband_onset_eV": null, "reflectance_percent": {"450 nm": 54, "550 nm": 59, "633 nm": 66, "650 nm": 67}, "permittivity_at_633_nm": {"ε1": -9.7, "ε2": 13}, "interband_ε2": {"0.5 eV": 90, "0.75 eV": 48, "1 eV": 31, "1.25 eV": 28, "1.5 eV": 20, "2 eV": 13, "3 eV": 11, "5 eV": 9.0}, "plasmonic_quality_−ε1/ε2_at_633_nm": 0.72, "colour_CIELAB": {"L*": 82, "a*": 3, "b*": 6, "C*": 6}, "sunlight_absorbed_by_an_opaque_piece_percent": 33, "daylight_through_a_10_nm_film_percent": 33, "width_of_hyperbolic_range_eV": 0.0, "absorption_of_a_small_sphere_in_water_um2_per_um3": {"400 to 700 nm": 20, "700 to 1350 nm": 4.3}, "mean_interband_ε2_from_800_to_2500_nm": 40}, "structure": {"cell": {"a": 4.809, "c": 4.408}, "sites": [["Li", "1a", 0, 0, 0], ["Y", "1c", 0.5, 0.5, 0], ["Pb", "2e", 0, 0.5, 0.5]], "relaxed_in": "r²SCAN", "starting_structure": "a calculated one from the Alexandria database"}, "ground_state": {"method": "r²SCAN", "program": "dft", "energy_above_hull_meV_per_atom": 9, "magnetic_order": "none"}, "notes_on_the_results": {"notes": ["The free electrons' plasma energy is 5.34 eV (5.7 across c and 4.6 along c). The plasmon is given for light polarised across c, where the crystal conducts best. With the transitions between bands, the lowest plasmon lies at 12.73 eV, where that polarisation's ε₁ rises through zero and ε₂, with the free electrons' part, is 0.46.", "Up to 8 eV, the mean ε₂ of the transitions between bands has a local peak of 9.5 at 4.8 eV. For light polarised across c, the ε₂ of the transitions between bands is already over 1 at 0.3 eV, the lowest energy that is looked at, so no onset is given. A clear window, in which it stays under 1 just above the plasmon, is looked for only where the plasmon lies under 5 eV.", "At 633 nm, by axis, ε is −14 + 12i across c and −0.85 + 16i along c. Depending on the polarisation, it reflects 74% across c and 51% along c, a contrast of 22 points by the unrounded values.", "The absorption of a small sphere of it in water has no strong, clear peak between 0.5 and 5 eV, but rises to 59 μm² per μm³ by 5 eV. The sphere's plasmon needs ε₁ near −3.5 and a small ε₂.", "From 3.72 eV to 4.71 eV, ε₁ is negative for one polarisation and positive for another, and that is the widest of several such stretches. But to count as hyperbolic it has to be larger in size than ε₂ in both, and no such range is 0.05 eV wide. Within that stretch it comes nearest at 4.24 eV, where ε is −2.3 + 6.3i across c and 1.8 + 9.6i along c.", "The remaining notes are on the crystal's structure and ground state.", "Spin–orbit coupling takes the ground state's density of states at the Fermi level from 0.39 to 0.31 per eV per atom."]}, "run_times": {"this_property": ["r²SCAN single point with independent-particle optics (4 atoms, 588 k-points, 294-point k-mesh for the optics, 56 bands, k·p interpolation between the k-points): 66 s on 4 vCPUs (Intel Xeon)."]}}